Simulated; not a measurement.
{"formula": "CsCd4Sb3", "space_group": "P4/mmm", "property": "relaxed structure and formation energy", "method": {"name": "r²SCAN+rVV10", "program": "dft"}, "notes": ["A learned potential took the relaxation's first steps, and DFT finished it. No distortion of lower symmetry was looked for, except any that an order of spins or orbitals brings, so the crystal may be unstable against one.", "The values with spin–orbit coupling rest on a further run, with no atom moved. All the others leave it out.", "The hull is built from a list of measured and predicted phases of these elements, in the same method. Most of those were relaxed by a learned potential and then loosely by DFT, which in a few left the potential's cell as it was.", "A label such as Sb1 counts that element's sites, in the structure's order.", "The formation energy is relative to bcc Cs, hcp Cd and rhombohedral Sb.", "Our list of phases has no other structure of this formula, so none was compared."], "caution": "Some of these results are doubtful; see the notes after them.", "values": {"formation_energy_eV_per_atom": -0.276, "energy_above_hull_meV_per_atom": 1, "cohesive_energy_eV_per_atom": 2.09, "band_gap_eV": 0.0, "states_at_fermi_level_per_eV_per_atom": 0.07, "unenhanced_sommerfeld_coefficient_mJ_per_K2_per_mol_of_atoms": 0.17, "density_g_per_cm3": 6.2, "volume_Å3_per_atom": 31.72, "magnetic_order": "none", "formation_energy_with_spin_orbit_eV_per_atom": -0.277, "band_gap_with_spin_orbit_eV": 0.0, "states_at_fermi_level_with_spin_orbit_per_eV_per_atom": 0.04, "dimensions_of_bonding": 3, "is_polar": false, "nearest_neighbours_Å": {"Cd–Sb": 2.87, "Cs–Sb": 3.99}, "neighbours": {"Cs": "8 Sb at 3.99 Å, 8 Cd at 4.51 Å and 4 Cs at 4.71 Å", "Cd": "4 Sb (2 at 2.87 and 2 at 3.01 Å) and 4 Cd at 3.33 Å", "Sb1": "8 Cd at 3.01 Å [cube]", "Sb2": "4 Cd at 2.87 Å and 4 Cs at 3.99 Å"}, "lowest_mixture_of_other_formulas": [{"formula": "Cs2Cd5Sb4", "space_group": "Cmcm", "share_of_atoms": 0.688, "formation_energy_eV_per_atom": -0.374, "structure_is_from": "our own calculations"}, {"formula": "CdSb", "space_group": "Pbca", "share_of_atoms": 0.25, "formation_energy_eV_per_atom": -0.082, "structure_is_from": "the Materials Project"}, {"formula": "Cd", "share_of_atoms": 0.062}], "energy_above_that_mixture_meV_per_atom": 1}, "structure": {"cell": {"a": 4.71, "c": 11.435}, "sites": [["Cs", "1a", 0, 0, 0], ["Cd", "4i", 0, 0.5, 0.3363], ["Sb", "1b", 0, 0, 0.5], ["Sb", "2h", 0.5, 0.5, 0.1929]], "relaxed_in": "r²SCAN+rVV10", "before_relaxation": {"source": "a calculated one, made by putting other elements into a structure from the Materials Project or the Crystallography Open Database and relaxing it with the learned potential PET-OMat", "space_group": "P4/mmm", "cell": {"a": 4.872, "c": 11.522}, "sites": [["Cs", "1a", 0, 0, 0], ["Cd", "4i", 0, 0.5, 0.3407], ["Sb", "1b", 0, 0, 0.5], ["Sb", "2h", 0.5, 0.5, 0.1998]]}}, "notes_on_the_results": {"notes": ["The states at the Fermi level are averaged over about 0.1 eV. Its bands overlap so little that this average may be what gives it most of them, so they and the Sommerfeld coefficient are only rough.", "The relaxed crystal is itself among the listed phases, one built by analogy with a form of CsCd₄As₃.", "No lower state came from starting with parallel spins.", "It has no gap, as the valence and conduction bands overlap, by at least 0.04 eV.", "With spin–orbit coupling it has no gap, as the valence and conduction bands overlap by at least 0.05 eV. Without it there is none, as they overlap by at least 0.04 eV. The two overlaps come from different k-points, so a change in them needn't all be the coupling's.", "Its bands, in r²SCAN+rVV10, touch or overlap only slightly, and that functional can close a real gap."], "on_the_method": {"known_error": "On compounds with a large volume per atom in our tests, it missed measured formation enthalpies by 0.06 eV per atom and volumes by 1.7% on average. Its competing phases and elements may have used any of our builds. Put on one zero, their energies agreed within 0.13 meV per atom in nine of ten, but about one magnetic run in fifty ended in another state."}}, "run_times": {"relaxation_and_ground_state": ["r²SCAN+rVV10 single point, 5 runs (8 atoms): from 10 s (32 k-points, spin-polarised) to 27 s (384 k-points) on 4 vCPUs (Intel Xeon), summing to 97 s.", "r²SCAN+rVV10 relaxation (8 atoms, 144 k-points, 5 steps): 8 s on 16 vCPUs (Intel Xeon).", "r²SCAN+rVV10 single point with band energies, 2 runs (8 atoms, 196 k-points): 12 s (bands at 286 k-points) and 16 s (bands at 101 k-points) on 16 vCPUs (Intel Xeon).", "r²SCAN+rVV10 single point with band energies (8 atoms, 196 k-points, bands at 14 k-points): 21 s on 4 vCPUs (Intel Xeon).", "r²SCAN+rVV10 single point with density of states (8 atoms, 72 k-points, 576-point k-mesh for the density of states): 20 s on 4 vCPUs (Intel Xeon).", "r²SCAN+rVV10+SOC single point with density of states (8 atoms, 72 k-points, 576-point k-mesh for the density of states): 31 s on 16 vCPUs (Intel Xeon).", "r²SCAN+rVV10+SOC single point with band energies (8 atoms, 72 k-points, bands at 11 k-points): 12 s on 16 vCPUs (Intel Xeon).", "Together these used 30 vCPU-minutes."]}}